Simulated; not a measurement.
{"formula": "Mg4SnSi", "space_group": "P4/mmm", "property": "electric field gradients and quadrupole couplings", "method": {"name": "r²SCAN", "program": "dft", "known_error": "In our tests on 74 crystals, 83 quadrupole couplings of various elements lay typically 10% from the measured ones, and within 25% four times in five, though small ones can be far off."}, "notes": ["The gradients are for atoms at rest. Vzz is the tensor's principal value of largest size. A coupling is the size of eQVzz/h, for the isotope's tabulated quadrupole moment Q (Stone, IAEA, INDC(NDS)-0833, 2021).", "Spin–orbit coupling is left out, which can move the gradients at and beside Sn. In our tests it moved some heavy elements' by next to nothing, and Bi's in Bi₂Se₃ by over half.", "The remaining notes are on the crystal's structure and ground state.", "The ground state's two gaps alone don't show whether spin–orbit coupling has inverted the bands."], "caution": "The crystal's structure or ground state is in some doubt; see the notes after the results.", "structure": {"cell": {"a": 4.624, "c": 6.581}, "sites": [["Mg", "4i", 0, 0.5, 0.2607], ["Sn", "1a", 0, 0, 0], ["Si", "1d", 0.5, 0.5, 0.5]], "relaxed_in": "r²SCAN", "starting_structure": "a calculated one from the Alexandria database"}, "values": {"sites": {"Mg": {"Vzz_1e21_V_per_m2": -0.03, "asymmetry": 0.38, "Vzz_axis": "at right angles to c", "isotope": "25Mg", "quadrupole_coupling_size_MHz": 0.146, "highest_NQR_line_MHz": 0.043}, "Sn": {"Vzz_1e21_V_per_m2": 3.45, "asymmetry": 0.0}, "Si": {"Vzz_1e21_V_per_m2": -0.65, "asymmetry": 0.0}}}, "ground_state": {"method": "r²SCAN", "program": "dft", "energy_above_hull_meV_per_atom": 20, "magnetic_order": "none"}, "notes_on_the_results": {"notes": ["The remaining notes are on the crystal's structure and ground state.", "In r²SCAN, a gap as narrow as this crystal's is often half the real one, or less."]}, "run_times": {"this_property": ["r²SCAN single point with electric field gradients (6 atoms, 256 k-points): 5 s on 4 vCPUs (AMD EPYC)."]}}